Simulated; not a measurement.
{"property": "hyperfine couplings of a paramagnetic defect, as ESR and ENDOR would see them", "host": "α-Al₂O₃", "formula": "Al2O3", "defect": "Ca on a site of Al next to Cl on a site of O", "symbol": "Ca_Al–Cl_O", "charge": 2, "spin_S": "1", "method": "Every coupling is calculated by DFT, and not measured, in the plane-wave PAW program VASP 6.6.1 (a patched build), with the tensors as in Szász, Hornos, Marsman and Gali (Phys. Rev. B 88, 075202). Each is under its method's name: the screened hybrid HSE06; DD-PBE0, an unscreened hybrid with a share of 1/ε∞ = 0.322 of exact exchange (with ε∞ from r²SCAN in our DFT code); the meta-GGA r²SCAN; or the GGA PBEsol. With less exact exchange a trapped carrier tends to spread further. The cell has 190 sites, on r²SCAN's lattice from our DFT code, with the Γ point alone, a cutoff of 400 eV and the PAW files Al_GW, Ca_sv_GW, Cl_GW and O. The starting structure and the spin came from an earlier search over sites, shapes and spins, in r²SCAN and HSE06 in our DFT code. HSE06 relaxed it at that spin, aiming at forces under 0.05 eV/Å. Each method was then made self-consistent at that one structure and spin, from HSE06's orbitals. The contact term includes VASP's perturbative term for the core's polarisation at O, which VASP finds with a GGA's potential in every method. It leaves out the frozen core's polarisation at Al, Ca and Cl. No zero-field splitting is given, since this method can't give one for spins on heavier atoms or on separate anions. The calculation is scalar-relativistic, with no spin–orbit coupling, and so has no g shift and no orbital term. It has no vibrations either. Nuclear spins, moments and abundances are from EasySpin's table, after Stone (IAEA INDC(NDS)-0658 and 0650).", "lab_check": "For nuclei other than transition-metal guests' own, the method passed its check against 73 measured couplings of 45 centres: HSE06's median error in a coupling's size was 7%, with 65 within 30%. DD-PBE0's was 7%, r²SCAN's 10% and PBEsol's 19%. HSE06's median error in 16 measured quadrupole couplings' sizes was 8%, and 58 of 71 centres had the point group of their source's model. Signs weren't checked, and many of the measured values were read from abstracts or from others' tables. Another 8 measured centres have no finished calculation.", "known_error": "In tests in HSE06 on a few centres, the largest coupling of the atom with the most spin changed by up to 7% in a cell twice as large (5 centres, in SiC, AlN, Si₃N₄ and HfO₂), by up to 3% with a higher cutoff and finer grids (9 centres), and by under 1% when relaxed further (10). In the first two of those tests, weaker couplings changed by up to 11% and 6%. All of those were at the Γ point. For five more centres in smaller cells of InGaZnO₄, In₂O₃ and ZnO, three of them at a mean-value point, the higher cutoff and finer grids changed none by over 4%. In narrower gaps the spin reaches further, and the errors are larger: for Se⁺ in Si, in PBEsol, 512 sites on a mesh changed the nearest Si's coupling by about 20%, and a weaker one by over a factor of two. Each PAW file was tested on a few small radicals or free ions, against all-electron X2C in PySCF in the same functional, with the coupling's operator by our own code. Each isotope below has VASP's error in a for the worst test with s-like spin, and for the worst with pure p or d spin, whose a comes from polarisation alone, where there was such a test. Those errors are percentages of the all-electron HSE06 value, and a positive one lies on the side away from zero. With p or d spin, much of r²SCAN's and PBEsol's difference from HSE06 in a is this error in the core's treatment, so b and the atoms' spins compare the functionals more fairly. The field gradients weren't tested in that way. Quadrupole couplings of B, Zn, Ga, Ge and In may be somewhat off. Searching 61 defects again, with three times the random moves, found a lower state at 7 of their 183 stable charges (4%).", "definitions": "Couplings are for H = S·A·I, with the state's whole spin S, and include the sign of the isotope's magnetic moment. The isotropic part a is the contact term. The axial part b is half of the dipolar principal value of largest size, so an axial tensor has a + 2b along its axis and a − b across it. At g = 2, 28.0 MHz splits a line by 1 mT. Vzz is the electric field gradient's principal value of largest size, and η is |Vxx − Vyy|/|Vzz|. In the methods other than HSE06, b and Vzz are from the principal values whose axes lie nearest to HSE06's. An atom's spin is the net spin, in electrons, of all the space that is nearer to it than to any other atom, so a vacancy's is shared among its neighbours. The parts by angular momentum are those within its PAW sphere, which misses much of a diffuse orbital and can take in some of a neighbour's. Places are in Å from the defect's middle. They and the axes are in the Cartesian frame of the primitive cell below. A small v is a vacancy.", "notes": ["The quadrupole coupling of Al may be somewhat too small, through its PAW file."], "structure_in_HSE06": {"in_words": "One Cl lies on a 4-fold site of O, with 3 Al at 2.14 to 2.25 Å, 1 Ca at 2.50 Å and 6 O at 2.68 to 2.77 Å. One Ca lies 0.58 Å from a 6-fold site of Al, with 7 O at 2.09 to 2.84 Å and 1 Cl at 2.50 Å. Those two atoms are 2.50 Å apart.", "atoms_as_element_x_y_z_spin": ["Cl -0.87 0.01 -0.90 0.01", "Ca 0.87 -0.01 0.90 0.03", "O 2.91 -0.23 1.24 0.36", "O -0.41 -1.64 1.27 0.00", "Al -1.84 1.57 -1.99 0.00", "Al -1.85 -1.66 0.04 0.00", "O -0.19 1.86 1.21 0.45", "Al 0.86 0.01 -2.35 0.00", "O 1.51 -1.30 -1.04 0.00", "O 1.49 1.30 -1.06 0.00", "O 4.66 -1.41 1.06 0.56", "O -0.05 3.99 1.10 0.47"]}, "spin_on_all_atoms_by_element": {"HSE06": {"Al": -0.03, "Ca": 0.03, "Cl": 0.01, "O": 1.99}, "DD-PBE0": {"Al": -0.04, "Ca": 0.03, "Cl": 0.01, "O": 2.0}, "r²SCAN": {"Al": -0.03, "Ca": 0.03, "Cl": 0.01, "O": 1.99}, "PBEsol": {"Al": -0.01, "Ca": 0.03, "Cl": 0.02, "O": 1.95}}, "isotopes": {"⁴³Ca": {"I": "7/2", "γ/2π_MHz/T": -2.869, "Q_barn": -0.0408, "natural_abundance_percent": 0.135, "tests_on_radicals": {"with s-like spin": {"all_electron_a_in_HSE06_MHz": -299, "VASP's_error_percent": {"HSE06": 2, "r²SCAN": 3, "PBEsol": 3}}, "VASP's_error_in_b_in_HSE06_percent": -3}}, "³⁵Cl": {"I": "3/2", "γ/2π_MHz/T": 4.177, "Q_barn": -0.0817, "natural_abundance_percent": 75.78, "tests_on_radicals": {"with s-like spin": {"all_electron_a_in_HSE06_MHz": 75.1, "VASP's_error_percent": {"HSE06": 2, "r²SCAN": -10, "PBEsol": 9}}, "with pure p spin": {"all_electron_a_in_HSE06_MHz": -17.0, "VASP's_error_percent": {"HSE06": -28, "r²SCAN": 82, "PBEsol": -97}}, "VASP's_error_in_b_in_HSE06_percent": 0}}, "¹⁷O": {"I": "5/2", "γ/2π_MHz/T": -5.774, "Q_barn": -0.0256, "natural_abundance_percent": 0.038, "tests_on_radicals": {"with s-like spin": {"all_electron_a_in_HSE06_MHz": -275, "VASP's_error_percent": {"HSE06": 3, "r²SCAN": 15, "PBEsol": 6}}, "with pure p spin": {"all_electron_a_in_HSE06_MHz": -58.8, "VASP's_error_percent": {"HSE06": 5, "r²SCAN": 69, "PBEsol": 19}}, "VASP's_error_in_b_in_HSE06_percent": 2}}, "²⁷Al": {"I": "5/2", "γ/2π_MHz/T": 11.103, "Q_barn": 0.1466, "natural_abundance_percent": 100.0, "tests_on_radicals": {"with s-like spin": {"all_electron_a_in_HSE06_MHz": 640, "VASP's_error_percent": {"HSE06": -1, "r²SCAN": -5, "PBEsol": 0}}, "with pure p spin": {"all_electron_a_in_HSE06_MHz": -118, "VASP's_error_percent": {"HSE06": 4, "r²SCAN": 11, "PBEsol": -4}}, "VASP's_error_in_b_in_HSE06_percent": 0}}}, "about_the_shells": "No symmetry was imposed on the runs. The approximate point group has those of the crystal's operations that keep the nearby atoms within 0.07 Å (0.2 Å in a flexible network, if its bonds match), and the main spins and their couplings within 15%, in HSE06 or on a mesh if one was run. Spins and tensors are averaged over it, since the supercell and its k-point often have less symmetry than the defect. Where they split like nuclei by more than that, the group found is too low. A shell is the nuclei of one element that lie about as far from the defect's middle and whose principal values match within about 5% of the largest, by symmetry or by chance. Its values are their mean, and its place, neighbours and axis are those of one of them. Only the defect's own atoms, those with the most spin and the most strongly coupled are given, and none that lies nearly as close to the defect's image in the next cell. The values are for one frozen structure, whose spin can be gathered on fewer atoms than ESR finds. A real centre that hops or tunnels between like distortions shows their average, and one on another of the host's sites may differ.", "approximate_point_group": "C1", "shells": [{"nucleus": "⁴³Ca", "count": 1, "role": "the defect's own", "place_Å": "0.87 -0.01 0.90", "from_the_nearest_atom_with_the_most_spin_Å": 4.04, "neighbours": "7 O at 2.09 to 2.84 Å and 1 Cl at 2.50 Å", "spin_on_each_atom": {"HSE06": 0.03, "DD-PBE0": 0.029, "r²SCAN": 0.031, "PBEsol": 0.034}, "spin_in_its_sphere_in_HSE06": {"s": 0.007, "p": 0.01, "d": 0.02}, "isotropic_a_MHz": {"HSE06": -11.6, "DD-PBE0": -11.8, "r²SCAN": -11.1, "PBEsol": -8.15}, "axial_b_MHz": {"HSE06": -1.82, "DD-PBE0": -1.78, "r²SCAN": -1.84, "PBEsol": -1.86}, "principal_values_in_HSE06_MHz": [-15.2, -10.9, -8.62], "axis_of_b_in_HSE06": "0.91 -0.41 0.01", "quadrupole_coupling_eQVzz/h_MHz": {"HSE06": -3.87, "DD-PBE0": -3.93, "r²SCAN": -3.91, "PBEsol": -3.88}, "η_in_HSE06": 0.87}, {"nucleus": "³⁵Cl", "count": 1, "role": "the defect's own", "place_Å": "-0.87 0.01 -0.90", "from_the_nearest_atom_with_the_most_spin_Å": 6.03, "neighbours": "3 Al at 2.14 to 2.25 Å and 1 Ca at 2.50 Å", "spin_on_each_atom": {"HSE06": 0.008, "DD-PBE0": 0.006, "r²SCAN": 0.013, "PBEsol": 0.021}, "spin_in_its_sphere_in_HSE06": {"p": 0.007}, "isotropic_a_MHz": {"HSE06": 0.73, "DD-PBE0": 0.72, "r²SCAN": 1.02, "PBEsol": 0.78}, "axial_b_MHz": {"HSE06": 0.88, "DD-PBE0": 0.74, "r²SCAN": 1.23, "PBEsol": 1.77}, "principal_values_in_HSE06_MHz": [2.49, -0.28, 0.0], "axis_of_b_in_HSE06": "0.25 0.61 0.75", "quadrupole_coupling_eQVzz/h_MHz": {"HSE06": -13.4, "DD-PBE0": -13.5, "r²SCAN": -13.0, "PBEsol": -12.7}, "η_in_HSE06": 0.86}, {"nucleus": "¹⁷O", "count": 1, "role": "the one with the most spin in HSE06", "place_Å": "4.66 -1.41 1.06", "neighbours": "4 Al at 1.87 to 2.24 Å and 1 O at 2.11 Å", "spin_on_each_atom": {"HSE06": 0.564, "DD-PBE0": 0.588, "r²SCAN": 0.514, "PBEsol": 0.453}, "spin_in_its_sphere_in_HSE06": {"s": 0.011, "p": 0.481}, "isotropic_a_MHz": {"HSE06": -30.1, "DD-PBE0": -33.2, "r²SCAN": -42.7, "PBEsol": -18.3}, "core's_part_of_a_in_HSE06_MHz": 38.9, "axial_b_MHz": {"HSE06": -46.2, "DD-PBE0": -48.2, "r²SCAN": -42.4, "PBEsol": -36.4}, "principal_values_in_HSE06_MHz": [-123, 16.1, 16.0], "axis_of_b_in_HSE06": "0.75 -0.53 -0.40", "quadrupole_coupling_eQVzz/h_MHz": {"HSE06": -9.53, "DD-PBE0": -10.1, "r²SCAN": -8.42, "PBEsol": -6.95}, "η_in_HSE06": 0.35}, {"nucleus": "¹⁷O", "count": 1, "place_Å": "-0.19 1.86 1.21", "from_the_nearest_atom_with_the_most_spin_Å": 5.85, "neighbours": "3 Al at 1.88 to 1.95 Å, 1 O at 2.13 Å and 1 Ca at 2.18 Å", "spin_on_each_atom": {"HSE06": 0.446, "DD-PBE0": 0.455, "r²SCAN": 0.418, "PBEsol": 0.371}, "spin_in_its_sphere_in_HSE06": {"s": 0.011, "p": 0.383}, "isotropic_a_MHz": {"HSE06": -33.5, "DD-PBE0": -36.6, "r²SCAN": -41.4, "PBEsol": -22.2}, "core's_part_of_a_in_HSE06_MHz": 31.0, "axial_b_MHz": {"HSE06": -37.1, "DD-PBE0": -38.0, "r²SCAN": -34.7, "PBEsol": -29.8}, "principal_values_in_HSE06_MHz": [-108, 3.62, 3.45], "axis_of_b_in_HSE06": "-0.16 0.99 0.01", "quadrupole_coupling_eQVzz/h_MHz": {"HSE06": -7.16, "DD-PBE0": -7.43, "r²SCAN": -6.37, "PBEsol": -5.19}, "η_in_HSE06": 0.32}, {"nucleus": "¹⁷O", "count": 1, "place_Å": "-0.05 3.99 1.10", "from_the_nearest_atom_with_the_most_spin_Å": 7.16, "neighbours": "4 Al at 1.88 to 2.11 Å and 1 O at 2.13 Å", "spin_on_each_atom": {"HSE06": 0.473, "DD-PBE0": 0.486, "r²SCAN": 0.431, "PBEsol": 0.383}, "spin_in_its_sphere_in_HSE06": {"s": 0.011, "p": 0.405}, "isotropic_a_MHz": {"HSE06": -29.2, "DD-PBE0": -32.3, "r²SCAN": -38.3, "PBEsol": -17.4}, "core's_part_of_a_in_HSE06_MHz": 32.7, "axial_b_MHz": {"HSE06": -38.9, "DD-PBE0": -40.1, "r²SCAN": -35.6, "PBEsol": -30.6}, "principal_values_in_HSE06_MHz": [-107, 9.74, 9.63], "axis_of_b_in_HSE06": "0.12 0.95 -0.29", "quadrupole_coupling_eQVzz/h_MHz": {"HSE06": -8.3, "DD-PBE0": -8.63, "r²SCAN": -7.32, "PBEsol": -6.09}, "η_in_HSE06": 0.42}, {"nucleus": "¹⁷O", "count": 1, "place_Å": "2.91 -0.23 1.24", "from_the_nearest_atom_with_the_most_spin_Å": 2.11, "neighbours": "3 Al at 1.85 to 1.93 Å, 1 Ca at 2.09 Å and 1 O at 2.11 Å", "spin_on_each_atom": {"HSE06": 0.356, "DD-PBE0": 0.351, "r²SCAN": 0.35, "PBEsol": 0.331}, "spin_in_its_sphere_in_HSE06": {"s": 0.012, "p": 0.309}, "isotropic_a_MHz": {"HSE06": -38.3, "DD-PBE0": -41.1, "r²SCAN": -43.8, "PBEsol": -27.6}, "core's_part_of_a_in_HSE06_MHz": 25.0, "axial_b_MHz": {"HSE06": -30.2, "DD-PBE0": -30.0, "r²SCAN": -29.5, "PBEsol": -26.9}, "principal_values_in_HSE06_MHz": [-98.7, -8.22, -8.08], "axis_of_b_in_HSE06": "0.93 -0.37 0.00", "quadrupole_coupling_eQVzz/h_MHz": {"HSE06": -5.28, "DD-PBE0": -5.29, "r²SCAN": -4.91, "PBEsol": -4.27}, "η_in_HSE06": 0.28}, {"nucleus": "²⁷Al", "count": 1, "place_Å": "0.74 2.74 2.60", "from_the_nearest_atom_with_the_most_spin_Å": 5.9, "neighbours": "6 O at 1.80 to 2.11 Å", "spin_on_each_atom": {"HSE06": -0.006, "DD-PBE0": -0.008, "r²SCAN": -0.004, "PBEsol": -0.002}, "spin_in_its_sphere_in_HSE06": {"s": -0.003, "p": -0.004}, "isotropic_a_MHz": {"HSE06": -13.2, "DD-PBE0": -14.8, "r²SCAN": -9.92, "PBEsol": -7.39}, "axial_b_MHz": {"HSE06": 0.35, "DD-PBE0": 0.41, "r²SCAN": 0.24, "PBEsol": 0.09}, "principal_values_in_HSE06_MHz": [-13.7, -13.4, -12.5], "axis_of_b_in_HSE06": "0.05 0.97 0.25", "quadrupole_coupling_eQVzz/h_MHz": {"HSE06": -6.14, "DD-PBE0": -6.12, "r²SCAN": -6.08, "PBEsol": -6.22}, "η_in_HSE06": 0.93}, {"nucleus": "²⁷Al", "count": 1, "place_Å": "3.07 -1.43 2.64", "from_the_nearest_atom_with_the_most_spin_Å": 2.24, "neighbours": "6 O at 1.78 to 2.24 Å", "spin_on_each_atom": {"HSE06": -0.006, "DD-PBE0": -0.007, "r²SCAN": -0.005, "PBEsol": -0.002}, "spin_in_its_sphere_in_HSE06": {"s": -0.002, "p": -0.004, "d": -0.001}, "isotropic_a_MHz": {"HSE06": -10.6, "DD-PBE0": -11.8, "r²SCAN": -8.45, "PBEsol": -6.56}, "axial_b_MHz": {"HSE06": 0.22, "DD-PBE0": 0.25, "r²SCAN": 0.16, "PBEsol": 0.04}, "principal_values_in_HSE06_MHz": [-11.0, -10.7, -10.2], "quadrupole_coupling_eQVzz/h_MHz": {"HSE06": -7.74, "DD-PBE0": -7.79, "r²SCAN": -7.59, "PBEsol": -7.67}, "η_in_HSE06": 0.72}], "agreement_between_methods": {"about": "Each is against HSE06. The overlap is 1 − Σ|s − s′|/Σ(|s| + |s′|) over all atoms, and is 1 where their spins are the same. The counts and the mean are over the shells above that have a principal value of 5 MHz or more in HSE06, and the mean is of the changes' sizes, in the principal value whose axis lies nearest to that of HSE06's largest.", "DD-PBE0": {"overlap_of_the_atoms'_spins": 0.98, "shells_with_the_same_sign_of_a": "7 of 7", "same_strongest_shell": true, "mean_change_in_the_largest_principal_value_percent": 6}, "r²SCAN": {"overlap_of_the_atoms'_spins": 0.94, "shells_with_the_same_sign_of_a": "7 of 7", "same_strongest_shell": true, "mean_change_in_the_largest_principal_value_percent": 9}, "PBEsol": {"overlap_of_the_atoms'_spins": 0.85, "shells_with_the_same_sign_of_a": "7 of 7", "same_strongest_shell": true, "mean_change_in_the_largest_principal_value_percent": 27}}, "host_crystal": {"space_group": "R-3c", "primitive_cell_Å": ["-4.7596 0.0000 0.0000", "2.3798 -4.1219 0.0000", "-2.3798 1.3740 4.3321"], "supercell_matrix": [[-2, -3, -1], [0, 2, -1], [3, 0, -1]], "nearest_image_Å": 12.7}, "run_times": ["a rough start in PBEsol or PBEsol+U, an HSE06 relaxation, and the couplings in HSE06 and then in the three other methods, in VASP (190 atoms): 4,622 s on 16 vCPUs (AMD EPYC)."]}